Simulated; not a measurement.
{"formula": "LaMgAu2Zn", "space_group": "I-4m2", "property": "orbital make-up of the electronic states", "method": {"name": "r²SCAN, with Löwdin's projections of the states", "program": "our DFT code", "known_error": "In our tests on 61 crystals, our DFT code and VASP agreed within 0.05 eV on a centre and 1 point on a share nine times in ten, but another choice of orbitals often changes a share by 10 to 60% of itself, and typically moves a centre by 0.1 eV, or by 0.3 for an early metal's d and 0.7 for a metal's p."}, "notes": ["Our DFT code projects the states on free atoms' orbitals, made orthogonal by Löwdin's method, and our own script averages over energy, so counts and shares are approximate.", "A shell's centre is the mean energy of the middle 80% of its filled states, over all its element's atoms, and its marks are the means around their 10% and 90% points. Its count includes its share of the bonds, so a formally empty shell has one too.", "In our tests against measurement (in arXiv:1505.05245 and arXiv:2007.11150), r²SCAN put the d states of Zn and Cd 1.6 to 3.2 eV too high.", "Energies are from the Fermi level, and states are counted down to −12 eV, or −17 for La 5d and Zn 3d. A shell may have gaps between its marks, so its centre is a mean and needn't be a level. Weight in a distant band can pull a mark far out, and the centre too.", "Densities of states are of both spins, and are converged to about 5%, except beside narrow peaks and in dips. Those at the Fermi level are averaged over about 0.1 eV, so beside a steep edge they take in its tail.", "The d shell of La is wide enough to take in part of the neighbours' states, so its weight in the filled states and at the Fermi level can be too high.", "The f shell of La is empty in the free atom, so its count is mixed in from other states, and its weight in the filled states and at the Fermi level depends much on the projection.", "These states are calculated without spin–orbit coupling, which would split Au 5d."], "caution": "Some of these results are doubtful; see the notes after them.", "values": {"filled_shells": {"La 5d": {"electrons_per_atom": 2.3, "centre_eV": -2.48, "lower_mark_eV": -5.9, "upper_mark_eV": -0.2}, "La 4f": {"electrons_per_atom": 0.2, "centre_eV": -2.11, "lower_mark_eV": -5.4, "upper_mark_eV": -0.1}, "Au 5d": {"electrons_per_atom": 9.7, "centre_eV": -5.06, "lower_mark_eV": -6.0, "upper_mark_eV": -4.2}, "Zn 3d": {"electrons_per_atom": 10.0, "centre_eV": -7.49, "lower_mark_eV": -7.6, "upper_mark_eV": -6.9}}, "states_at_the_fermi_level_per_eV_per_atom": 0.58, "mean_states_per_eV_per_atom_in_ranges_from_the_fermi_level": {"−1.5 to 0 eV": 0.42, "−0.3 to 0 eV": 0.59, "0 to 0.3 eV": 0.56, "0 to 1.5 eV": 0.59}, "shares_at_the_fermi_level_percent": {"La 5d": 37, "La 4f": 5, "Au 5d": 5, "the rest": 54}, "states_at_the_fermi_level_per_eV_per_atom_of_its_element": {"La 5d": 1.07, "La 4f": 0.14, "Au 5d": 0.065, "Zn 3d": 0.006}}, "structure": {"cell": {"a": 4.147, "c": 12.654}, "sites": [["La", "2a", 0, 0, 0], ["Mg", "2c", 0, 0.5, 0.25], ["Au", "4e", 0, 0, 0.3875], ["Zn", "2d", 0, 0.5, 0.75]], "relaxed_in": "r²SCAN", "starting_structure": "a calculated one from the Open Quantum Materials Database"}, "ground_state": {"method": "r²SCAN", "program": "our DFT code", "energy_above_hull_meV_per_atom": 5, "magnetic_order": "none"}, "notes_on_the_results": {"notes": ["Within 1.5 eV of the Fermi level the density of states, per eV and atom and averaged over about 0.1 eV, is highest (0.86) at the upper end of that range. Within 1.5 eV of the Fermi level it is lowest (0.30) at the lower end of that range.", "The rest of the states lies in shells that aren't named, such as most elements' outer s, or in no orbital, as between the atoms. At the Fermi level it is so large that the named shells are a poor description. Most metals' empty p shells aren't projected on, so their neighbours' counts and shares take in part of that weight."]}, "run_times": {"this_property": ["Our DFT code, r²SCAN single point with density of states (5 atoms, 9×9×9 k-mesh, 17×17×17 k-mesh for the density of states): 19 s on 16 vCPUs (AMD EPYC)."]}}